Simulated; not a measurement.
{"what": "The passage of one Ni atom through monolayer InSe with no defect.", "series": ["Metals through monolayer InSe with no defect (the metal changes)", "Ni through openings in monolayer InSe (the opening changes)", "Ni through sheets with no defect (the sheet changes)"], "method": "Plane-wave PAW DFT in our DFT code, with a smooth cutoff about 480 eV, Gaussian smearing of 0.01 eV, a dipole correction and a search for lower electronic states at each minimum and top. Structures, and every value that names no other method, are from r²SCAN+rVV10 on Γ alone, at its own lattice constant. The values of HSE06+rVV10, rev-vdW-DF2, RPBE are single points at those structures, and not their own minima or saddles. HSE06's rVV10 has our DFT code's own fitted damping. RPBE has no dispersion. Each value under energies includes the change that r²SCAN+rVV10 gave on a Γ-centred 3×3 k-mesh. The periodic cell is neutral, with one guest, and the sheet free-standing, with no substrate, metal film or field. Energies are static, with no zero-point or thermal terms, and with collinear spin and no spin–orbit coupling.", "search": "The learned potential PET-MAD-S 1.6 proposed the structures: it dropped the atom on up to ten spots of each face (or of one, where they're alike) and put it at 16 random places in the sheet, all within 2.9 Å of the cell's middle, and relaxed 3 ways through, of which 2 had their minima relaxed in DFT. The minima and tops given here were then relaxed in r²SCAN+rVV10, with every atom free and the cell fixed, the tops by a climbing elastic band. The atom was also dropped on any of the usual sites that those lacked in r²SCAN+rVV10 itself. The path is the lowest over all those hops, which may be joined through copies by symmetry. Hops that looked far lower than the highest weren't climbed. No path was tried on which the atom stays behind in place of one of the sheet's, so a lower route may exist. The landings and the path were chosen on the coarser k-mesh. In choosing the deepest minimum, one more within 0.15 eV of the lowest was also compared on the finer one.", "lab_check": "The barriers are unchecked, as we found no measured one for a metal's passage through a known opening. Against related measurements, mostly on supported sheets or bulk crystals, r²SCAN+rVV10 missed two of our marks. Taking a top under the free atom's energy plus 0.3 eV as passable, it gave 4 of 5 reported outcomes (3 of them inferred with DFT's help), but not the only one that was blocked, Au at bilayer silica. For K on graphene it gave a binding 46% (0.46 eV) stronger, and a height just over 7% lower, than those on graphite, against marks of 25% and 7%. It met our marks on 6 bond lengths in graphene's holes (1.2% off on average; 4 are EXAFS fits of N-doped carbon powders) and on adatoms' sites and magnetism (5 of 6 right, but not Co's site).", "known_errors": "The search can miss a lower path or minimum. A second one, with other random starts and twice the effort, moved 5 of 58 random cases' barriers by over 0.1 eV: one down by 0.4 eV (53%), and four up by 8 to 14%. Another learned potential led DFT to a barrier over 0.1 eV lower in 2 of 27 (by 4 to 5%), and to such a deeper minimum in 1 of 28 (by 7% of its binding). Cells about twice as large moved 10 barriers by 0.05 eV on average (1.5% of their mean, but 45% of the smallest), and their binding energies by up to 7%, though the cases that depend most on the k-mesh weren't among them. In 4 cases VASP, on the same structures, differed by up to 0.02 eV in the barrier (at most 8%) and up to 0.13 eV in the binding energy (29% of that one).", "definitions": "A minimum counts if the guest has pulled none of the sheet's atoms from its place, or else only where no other was found. A landing is the lowest such one that an atom dropped from that side relaxed into, which can lie within the sheet, or at which the proposed paths stopped at over 3.2 Å from the middle on that side, if the way from there has the same top. A barrier is the path's top over that landing, so it leaves out the energy to get away again afterwards. The binding energy is the free atom's and the empty sheet's, less that of the deepest minimum that counts, which needn't lie on the path. A height is over the sheet's middle plane, as that lies about the atom. The solid metal is fcc Ni. An atom is out of its place if it has lost over half of its bonds or, except at a landing, if the guest has taken its site. Such exchanges weren't searched for, and can lie much deeper.", "empty_sheet": {"cell": "In32Se32", "unstrained_lattice_constant_A": 4.007, "faces_are_alike": true, "widest_straight_channel_radius_to_the_nuclei_A": 2.31, "cell_moment_muB": {"r²SCAN+rVV10": 0.0, "HSE06+rVV10": 0.0, "rev-vdW-DF2": 0.0, "RPBE": 0.0}, "highest_filled_and_lowest_empty_level_from_the_upper_vacuum_eV": {"r²SCAN+rVV10": [-6.32, -4.19], "HSE06+rVV10": [-6.59, -4.11]}}, "free_atom_moment_muB": {"r²SCAN+rVV10": 2.0, "HSE06+rVV10": 2.0, "rev-vdW-DF2": 2.0, "RPBE": 2.0}, "outcome": "A trap lies on the path, out of which the atom has to climb about 1.4 eV in r²SCAN+rVV10, more than the barrier from above.", "energies": {"barrier_from_above_eV": {"r²SCAN+rVV10": 0.85, "HSE06+rVV10": 0.81, "rev-vdW-DF2": 0.78, "RPBE": 0.87}, "binding_energy_eV": {"r²SCAN+rVV10": 3.74, "HSE06+rVV10": 2.92, "rev-vdW-DF2": 3.93, "RPBE": 3.2}, "top_over_the_free_atom_eV": {"r²SCAN+rVV10": -2.32, "HSE06+rVV10": -1.55, "rev-vdW-DF2": -2.63, "RPBE": -1.8}, "top_over_the_deepest_minimum_eV": {"r²SCAN+rVV10": 1.42, "HSE06+rVV10": 1.37, "rev-vdW-DF2": 1.31, "RPBE": 1.4}, "deepest_minimum_over_the_solid_metal_eV": {"r²SCAN+rVV10": 1.1}, "top_over_the_solid_metal_eV": {"r²SCAN+rVV10": 2.53}}, "agreement": {"barrier_from_above": "The 4 functionals span 0.09 eV (11% of r²SCAN+rVV10's value), and agree on the sign.", "binding_energy": "The 4 functionals span 1.01 eV (27% of r²SCAN+rVV10's value), and agree on the sign.", "top_over_the_free_atom": "The 4 functionals span 1.08 eV (47% of r²SCAN+rVV10's value), and agree on the sign."}, "landing_from_above": {"height_A": 2.41, "nearest_neighbours_A": {"Se": [2.38, 2.38, 2.39], "In": [2.57, 2.57, 2.57]}, "guest_hirshfeld_moment_muB": 0.0, "guest_bader_charge_e": 0.05, "largest_move_of_a_sheet_atom_A": 0.15, "cell_moment_muB": {"r²SCAN+rVV10": 0.0, "HSE06+rVV10": 0.0, "rev-vdW-DF2": 0.0, "RPBE": 0.0}, "highest_filled_and_lowest_empty_level_from_the_upper_vacuum_eV": {"r²SCAN+rVV10": [-5.54, -4.23], "HSE06+rVV10": [-6.04, -4.15]}}, "deepest_minimum": {"height_A": -0.45, "nearest_neighbours_A": {"In": [2.54, 2.54, 2.54, 2.69, 2.69, 2.69], "Se": [2.58]}, "guest_hirshfeld_moment_muB": 0.0, "guest_bader_charge_e": -0.33, "largest_move_of_a_sheet_atom_A": 0.6, "cell_moment_muB": {"r²SCAN+rVV10": 0.0, "HSE06+rVV10": 0.0, "rev-vdW-DF2": 0.0, "RPBE": 0.0}, "highest_filled_and_lowest_empty_level_from_the_upper_vacuum_eV": {"r²SCAN+rVV10": [-6.08, -4.3], "HSE06+rVV10": [-6.49, -4.21]}}, "top_of_the_path": {"height_A": 1.02, "nearest_neighbours_A": {"In": [2.38, 2.61, 2.62, 2.77], "Se": [2.53, 2.54]}, "guest_hirshfeld_moment_muB": 0.0, "guest_bader_charge_e": -0.06, "largest_move_of_a_sheet_atom_A": 0.59, "cell_moment_muB": {"r²SCAN+rVV10": 0.0, "HSE06+rVV10": 0.0, "rev-vdW-DF2": 0.0, "RPBE": 0.0}, "highest_filled_and_lowest_empty_level_from_the_upper_vacuum_eV": {"r²SCAN+rVV10": [-5.31, -4.35], "HSE06+rVV10": [-5.83, -4.17]}, "energy_of_bending_the_sheet_alone_eV": 0.72}, "path": {"about": "From above to below, in r²SCAN+rVV10, without the finer mesh. Energies count from the landing from above, and the images' include the smearing's entropy.", "steps": [{"minimum_eV": 0.0, "height_A": 2.41, "nearest_neighbours_A": {"Se": [2.38, 2.38, 2.39], "In": [2.57, 2.57, 2.57]}}, {"hop": "climbed", "top_eV": 0.81, "images_height_A": [2.41, 1.81, 1.02, 0.55, 0.48, 0.43, 0.0], "images_eV": [0.0, 0.42, 0.81, 0.17, -0.41, -0.62, -0.54], "images_cell_moment_muB": [0, 0, 0, 0, 0, 0, 0], "its_dips_relaxed": [{"minimum_eV": -0.62, "height_A": 0.45, "nearest_neighbours_A": {"In": [2.54, 2.54, 2.54, 2.69, 2.69, 2.69], "Se": [2.58]}}]}, {"minimum_eV": -0.54, "height_A": 0.0, "nearest_neighbours_A": {"Se": [2.42, 2.42], "In": [2.8, 2.81, 2.82, 2.83, 2.83, 2.85]}}, {"hop": "a copy of another by symmetry", "top_eV": 0.81, "images_height_A": [-0.0, -0.43, -0.48, -0.55, -1.02, -1.81, -2.41], "images_eV": [-0.54, -0.62, -0.41, 0.17, 0.81, 0.42, 0.0], "images_cell_moment_muB": [0, 0, 0, 0, 0, 0, 0], "its_dips_relaxed": [{"minimum_eV": -0.62, "height_A": -0.45, "nearest_neighbours_A": {"In": [2.54, 2.54, 2.54, 2.69, 2.69, 2.69], "Se": [2.58]}}]}, {"minimum_eV": 0.0, "height_A": -2.41, "nearest_neighbours_A": {"Se": [2.38, 2.38, 2.39], "In": [2.57, 2.57, 2.57]}}]}, "structures": {"about": "Cartesian positions in Å, from r²SCAN+rVV10, of the guest and of 24 of the sheet's atoms about its way.", "cell": [[16.03, 0.0, 0.0], [-8.015, 13.882, 0.0], [0.0, 0.0, 19.0]], "empty": ["In 0.00 2.31 1.39", "In 0.00 2.31 -1.39", "Se 2.00 1.16 2.67", "Se 2.00 1.16 -2.67", "Se 0.00 4.63 2.67", "Se 0.00 4.63 -2.67", "In 2.00 -1.16 1.39", "In 2.00 -1.16 -1.39", "Se 4.01 -2.31 2.67", "Se 4.01 -2.31 -2.67", "In 4.01 2.31 1.39", "In 4.01 2.31 -1.39", "Se -4.01 -2.31 2.67", "Se -4.01 -2.31 -2.67", "In -4.01 2.31 1.39", "In -4.01 2.31 -1.39", "Se -2.00 1.16 2.67", "Se -2.00 1.16 -2.67", "In 0.00 -4.63 1.39", "In 0.00 -4.63 -1.39", "In -2.00 -1.16 1.39", "In -2.00 -1.16 -1.39", "Se 0.00 -2.31 2.67", "Se 0.00 -2.31 -2.67"], "landing_from_above": ["Ni 0.00 0.00 2.43", "In 0.00 2.34 1.37", "In 0.00 2.34 -1.41", "Se 2.04 1.18 2.82", "Se 1.99 1.15 -2.68", "Se 0.00 4.63 2.68", "Se 0.00 4.65 -2.70", "In 2.03 -1.17 1.37", "In 2.03 -1.17 -1.41", "Se 4.01 -2.31 2.68", "Se 4.02 -2.32 -2.70", "In 3.98 2.30 1.37", "In 3.99 2.30 -1.42", "Se -4.01 -2.31 2.68", "Se -4.02 -2.32 -2.70", "In -3.98 2.30 1.37", "In -3.99 2.30 -1.42", "Se -2.04 1.18 2.82", "Se -1.99 1.15 -2.68", "In 0.00 -4.59 1.37", "In 0.00 -4.61 -1.41", "In -2.03 -1.17 1.37", "In -2.03 -1.17 -1.41", "Se 0.00 -2.35 2.82", "Se 0.00 -2.30 -2.68"], "deepest_minimum": ["Ni -2.00 1.16 -0.31", "In -0.28 2.16 1.49", "In -0.04 2.29 -1.46", "Se 1.95 1.18 2.60", "Se 2.01 1.17 -2.64", "Se -0.01 4.57 2.60", "Se 0.01 4.63 -2.64", "In 2.01 -1.16 1.39", "In 2.02 -1.16 -1.38", "Se 4.01 -2.31 2.67", "Se 4.01 -2.31 -2.69", "In 3.99 2.33 1.39", "In 4.03 2.34 -1.39", "Se -3.96 -2.28 2.60", "Se -4.00 -2.32 -2.64", "In -3.73 2.15 1.49", "In -3.96 2.29 -1.46", "Se -2.00 1.16 3.27", "Se -2.00 1.16 -2.89", "In -0.02 -4.62 1.39", "In -0.01 -4.65 -1.39", "In -2.00 -0.84 1.49", "In -2.00 -1.11 -1.46", "Se -0.04 -2.28 2.60", "Se -0.01 -2.32 -2.64"], "top_of_the_path": ["Ni -0.02 0.56 1.02", "In 0.00 2.89 1.53", "In 0.00 2.15 -1.24", "Se 1.88 1.16 2.62", "Se 1.99 1.13 -2.69", "Se 0.00 5.00 2.88", "Se 0.00 4.52 -2.57", "In 1.86 -1.24 1.35", "In 1.95 -1.20 -1.45", "Se 3.94 -2.25 2.60", "Se 4.01 -2.33 -2.69", "In 3.94 2.26 1.39", "In 3.98 2.27 -1.40", "Se -3.94 -2.25 2.61", "Se -4.00 -2.33 -2.68", "In -3.94 2.26 1.39", "In -3.98 2.27 -1.39", "Se -1.88 1.17 2.62", "Se -1.99 1.13 -2.69", "In 0.00 -4.71 1.38", "In 0.00 -4.66 -1.42", "In -1.86 -1.24 1.37", "In -1.94 -1.19 -1.44", "Se 0.00 -2.49 2.77", "Se 0.00 -2.39 -2.77"]}, "run_times": ["relaxation with r²SCAN+rVV10 in our DFT code (4 atoms): 9 s on 8 vCPUs (AMD EPYC).", "starting structures, relaxed by the learned potential PET-MAD-S 1.6 (64 atoms): 29 s on 4 vCPUs (AMD EPYC).", "r²SCAN+rVV10 relaxations in our DFT code, with searches for lower electronic states, 13 runs (64 to 65 atoms): 48 to 1,021 s each on 16 vCPUs (AMD EPYC).", "a search for resting places and paths, by the learned potential PET-MAD-S 1.6 (65 atoms): 334 s on 8 vCPUs (AMD EPYC).", "r²SCAN+rVV10 climbing elastic band in our DFT code, with a search for lower electronic states at its top, 2 runs (65 atoms): 669 to 751 s each on 16 vCPUs (AMD EPYC).", "single points in our DFT code, with searches for lower electronic states, by r²SCAN+rVV10, rev-vdW-DF2, RPBE, 6 runs (1 to 65 atoms): 107 to 655 s each on 16 vCPUs (AMD EPYC, Intel Xeon).", "HSE06+rVV10 single point in our DFT code, started from r²SCAN+rVV10's, with searches for lower electronic states, 5 runs (1 to 65 atoms): 22 to 40 s each on one H200.", "single points in our DFT code, with searches for lower electronic states, by r²SCAN+rVV10 (64 atoms): 43 s on 16 vCPUs (AMD EPYC).", "r²SCAN+rVV10 relaxation of the solid metal in our DFT code (1 atoms): 8 s on 8 vCPUs (AMD EPYC)."]}